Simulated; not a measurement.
{"formula": "AcH2F", "space_group": "P6_3/mmc", "property": "spin–orbit splittings at the band edges", "method": {"name": "r²SCAN with spin–orbit coupling", "program": "dft", "known_error": "In our tests on 11 semiconductors with no atom heavier than tellurium, r²SCAN's split-off energies were typically 5% under the measured ones (in Carrier and Wei, arXiv:cond-mat/0403409), while its gaps are usually too narrow, and its spin splittings have had only one test against measurement (Sakano et al., arXiv:1205.3005)."}, "notes": ["The bands, and so the gap, were made self-consistent with spin–orbit coupling, with no atom moved.", "The crystal has an inversion, which with time reversal keeps every level twofold, so no band's spins are split.", "The remaining notes are on the crystal's structure and ground state.", "The gap in r²SCAN is typically 20 to 30% too narrow, by our tests."], "values": {"r²SCAN_gap_without_the_coupling_eV": 2.83, "r²SCAN_gap_with_the_coupling_eV": 2.83, "valence_top_at": "Γ", "conduction_bottom_at": "K", "valence_spin_splitting_meV": 0, "valence_spin_splitting_coefficient_α_eV_Å": 0, "conduction_spin_splitting_meV": 0, "conduction_spin_splitting_coefficient_α_eV_Å": 0}, "structure": {"cell": {"a": 4.279, "c": 7.492}, "sites": [["Ac", "2c", "1/3", "2/3", 0.25], ["H", "4f", "1/3", "2/3", 0.5894], ["F", "2b", 0, 0, 0.25]], "relaxed_in": "r²SCAN", "starting_structure": "a calculated one from the Alexandria database"}, "ground_state": {"method": "r²SCAN", "program": "dft", "energy_above_hull_meV_per_atom": 35, "magnetic_order": "none"}, "notes_on_the_results": {"notes": ["Without the coupling, neither edge is a threefold level that lies clear of the other bands, so no split-off energy is given."]}, "run_times": {"this_property": ["r²SCAN+SOC single point with band energies (8 atoms, 81 k-points, with a search for the band edges over many further k-points): 28 s on 16 vCPUs (Intel Xeon)."]}}